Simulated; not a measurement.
{"material": "amorphous Si₆₁Li₂₅B₁₄ oxide", "nominal_atomic_percent": {"B": 5.48, "Li": 9.78, "O": 60.86, "Si": 23.87}, "how_its_cells_were_made": "The learned potential PET-MAD-S 1.6 cooled 6 melts of about 100 atoms (starting temperature 4100 to 4500 K) at 110 to 120 K/ps, with its pressure corrected to DFT's, to 45% of their starting temperature, and then to 300 K in a few ps. VASP, in r²SCAN+rVV10 without spin, then relaxed each glass's atoms and volume at 0 K. Springs kept the hot anions from pairing. So fast a quench leaves more disorder than a real glass has, and the composition may really crystallise or unmix.", "cells": 6, "density": {"method": "The volume that VASP's r²SCAN+rVV10 gave after the learned potential's quench.", "known_error": "It was 4% from the measured density (root mean square) in 45 oxide glasses and dense films.", "g_per_cm3": 2.29}, "thermal_conductivity": {"method": "Calculated by the harmonic theory of Allen and Feldman, in r²SCAN+rVV10 without spin, by our plane-wave PAW DFT code. That relaxed each cell's atoms again at its volume, to 0.003 eV/Å, and found its force constants by perturbation theory, at 500 eV and Γ. They were interpolated to 4×4×4 wavevectors, with the long-ranged forces of the Born charges. A mode's diffusivity sums its couplings to the others by the heat flux, and we gave that sum's delta function a Gaussian's standard deviation of 1.5 to 1.6 meV, which is four spacings of the lower half of the modes. The modes have Bose–Einstein statistics, and the structure is frozen at every temperature. Anharmonicity, the long free paths of sound waves, any electrons' heat and a film's interfaces are left out.", "known_error": "It usually reads low, and it failed its check on films. For about 55 bulk oxide glasses at room temperature, it gave a median 0.8 of the measured value, and 0.65 to 1.1 for eight in ten. About a quarter of those were measured as diffusivities, which we multiplied by our own heat capacities. For 19 oxide and nitride films the median was 0.8 too, but that range was 0.5 to 1.6, and it predicted the changes between one laboratory's films no better than assuming none. In–Zn and In–Ga–Zn oxides read 0.45 to 0.75, and no oxide of Hf or Zr could be checked. Other temperatures are nearly unchecked, and the cold values can be much lower still, as Si₃N₄'s was at 100 K.", "numerical_tests": "In tests on three to fourteen oxide cells each, other k-points, a higher cutoff or HSE06 moved the value at 300 K by under 2%. Twice the atoms moved Al₂O₃'s by 2%, and SiO₂'s by −1 ± 8%. VASP's force constants, with our own sum, agreed within 3% in two cells.", "cautions": ["Some of these results are doubtful; see the notes after them."], "at_300_k_w_per_m_k": 0.911, "its_standard_error_over_the_cells": 0.04, "by_cell_at_300_k_w_per_m_k": {"1": 0.921, "2": 0.804, "3": 0.909, "4": 0.888, "5": 1.07, "6": 0.876}, "thermal_diffusivity_at_300_k_mm2_per_s": 0.472, "by_temperature_w_per_m_k": {"100 K": 0.441, "150 K": 0.62, "200 K": 0.748, "250 K": 0.841, "300 K": 0.911, "400 K": 1.01, "500 K": 1.07, "600 K": 1.11}, "notes_on_the_results": {"cautions": ["In cell 2, some interpolated modes away from Γ are imaginary, and are left out."]}}, "minimum_thermal_conductivity": {"method": "Cahill and Pohl's formula, for comparison, with the speeds of sound from Voigt's averages of VASP's r²SCAN+rVV10 elastic constants. For those a learned potential proposed how the ions follow a strain.", "known_error": "For about 75 oxides and nitrides, the value at 300 K was a median 1.0 times the measured one, and 0.7 to 1.6 for eight in ten. Such cells' Young's moduli average about a fifth under the measured ones, so the speeds are probably a tenth low.", "longitudinal_and_transverse_speeds_km_per_s": [5.59, 3.41], "at_300_k_w_per_m_k": 1.1, "at_high_temperature_w_per_m_k": 1.3}, "thermodynamics": {"method": "Our harmonic sums over the same r²SCAN+rVV10 modes of our DFT code, at constant volume.", "known_error": "They weren't checked against measurements. They leave out anharmonicity, expansion, the glass transition and the configurational entropy.", "heat_capacity_j_per_g_k": {"100 K": 0.3, "150 K": 0.473, "200 K": 0.62, "250 K": 0.742, "300 K": 0.844, "400 K": 0.999, "500 K": 1.1, "600 K": 1.18}, "vibrational_entropy_at_300_k_j_per_k_and_mole_of_atoms": 14.3, "zero_point_energy_mev_per_atom": 103.0}, "vibrations": {"method": "Our sums over the same harmonic r²SCAN+rVV10 modes and Allen–Feldman diffusivities of our DFT code, with the cells pooled. A participation ratio is 1 where all atoms share a mode's energy equally.", "known_error": "They weren't checked against measurements. In four cells of various glasses, VASP's wavenumbers agreed within about 5 cm⁻¹ (root mean square). So small a cell describes the lowest band poorly, and overstates a localised mode's participation ratio.", "columns": ["per cent of the modes", "their mean diffusivity in mm²/s", "per cent of the conductivity at 300 K", "their mean participation ratio at Γ", "per cent of the infrared intensity at Γ, by the Born charges of every cell"], "by_wavenumber_per_cm": {"0 to 100": [5.8, 0.866, 17.6, 0.45, 0.1], "100 to 200": [11.9, 0.649, 26.2, 0.44, 0.8], "200 to 300": [12.0, 0.52, 19.6, 0.42, 2.1], "300 to 400": [12.7, 0.429, 15.4, 0.44, 4.6], "400 to 500": [11.8, 0.348, 10.1, 0.45, 9.1], "500 to 600": [6.9, 0.251, 3.6, 0.31, 5.1], "600 to 700": [6.3, 0.257, 2.7, 0.28, 3.9], "700 to 800": [6.0, 0.269, 2.2, 0.29, 4.3], "800 to 900": [4.2, 0.13, 0.6, 0.19, 4.7], "900 to 1000": [4.7, 0.087, 0.3, 0.12, 13.6], "1000 to 1100": [7.8, 0.205, 0.9, 0.19, 27.2], "1100 to 1200": [5.7, 0.249, 0.6, 0.18, 11.0], "1200 to 1300": [1.6, 0.183, 0.1, 0.07, 3.9], "1300 to 1400": [1.3, 0.123, 0.0, 0.05, 4.4], "1400 to 1500": [1.1, 0.117, 0.0, 0.04, 4.5], "1500 to 1600": [0.2, 0.062, 0.0, 0.02, 0.6]}}, "dielectric_response": {"method": "Perturbation theory in r²SCAN+rVV10 by our DFT code, on a shifted 2×2×2 mesh, with the ions' part from the harmonic modes at Γ. One soft mode can dominate that part in a cell, so these are medians over every cell.", "known_error": "These weren't themselves checked against measurements. In 356 oxide cells both constants were a median 2% above those of a method in VASP, whose static constant erred by about 25% against measured oxides. That one was 1.6 to 1.8 times too high for five of nine films with much La or Zr, and only 0.4 to 0.6 of the four highest measured constants, those of Nb₂O₅, SrTa₂O₆, LaLuO₃ and a bismuth borate.", "electronic_dielectric_constant": 2.28, "static_dielectric_constant": 5.08, "mean_born_charges_e": {"B": 2.25, "Li": 1.05, "O": -1.61, "Si": 3.17}}, "run_times": ["r²SCAN+rVV10 relaxation, perturbation theory with a field and Allen–Feldman sums in our DFT code, 6 runs (98 to 102 atoms): 262 to 429 s each on 16 vCPUs (AMD EPYC)."]}